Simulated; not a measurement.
{"formula": "Fe2Ni3", "space_group": "C2/m", "property": "relaxed structure and formation energy", "method": {"name": "r²SCAN", "program": "dft", "known_error": "On magnetic metals in our tests, it missed measured formation enthalpies by 0.08 eV per atom and volumes by 2% on average. Its competing phases and elements may have used one too. Put on one zero, their energies agreed within 0.13 meV per atom in nine of ten, but about one magnetic run in fifty ended in another state."}, "notes": ["A learned potential took the relaxation's first steps, and DFT finished it. No distortion of lower symmetry was looked for, except any that an order of spins or orbitals brings, so the crystal may be unstable against one.", "The hull is built from a list of measured and predicted phases of these elements, in the same method. Most of those were relaxed by a learned potential and then loosely by DFT, which in a few left the potential's cell as it was.", "In our tests the cohesive energies of 22 transition metals missed by 0.4 eV per atom on average, and a compound carries its elements' errors in proportion.", "The states at the Fermi level are averaged over about 0.1 eV.", "A label such as Ni1 counts that element's sites, in the structure's order.", "The formation energy is relative to ferromagnetic bcc Fe and ferromagnetic fcc Ni.", "Our list of phases has no other structure of this formula, so none was compared.", "r²SCAN puts the magnetic metals Cr, Fe and Co too low in energy beside many of their compounds, so one that has been made can seem unstable, most of all where that element is among its competing phases. In our tests, the formation energies of CoSb, Co₂P, Zr₂Co, HfCo₂, FeGe, FeSi and Cr₃Si lay about 0.1 to 0.2 eV per atom above measured ones, but those of Pt's alloys with Cr or Fe (CrPt₃, FePt, FePt₃ and Fe₃Pt) lay about as far below.", "r²SCAN can give a metal moments that are too large, or that the real one lacks, and can choose the wrong order."], "values": {"formation_energy_eV_per_atom": -0.074, "energy_above_hull_meV_per_atom": 41, "cohesive_energy_eV_per_atom": 4.73, "band_gap_eV": 0.0, "states_at_fermi_level_per_eV_per_atom": 0.66, "unenhanced_sommerfeld_coefficient_mJ_per_K2_per_mol_of_atoms": 1.56, "density_g_per_cm3": 8.62, "volume_Å3_per_atom": 11.08, "magnetic_order": "ferromagnetic", "kind_of_order_is_decided_in_this_method": true, "net_moment_μB_per_formula_unit": 7.96, "dimensions_of_bonding": 3, "is_polar": false, "nearest_neighbours_Å": {"Fe–Ni": 2.45}, "neighbours": {"Fe": "9 Ni at 2.45 to 2.56 Å and 3 Fe (1 at 2.53 and 2 at 2.57 Å) [cuboctahedron]", "Ni1": "6 Fe (4 at 2.45 and 2 at 2.56 Å) and 6 Ni (4 at 2.51 and 2 at 2.53 Å) [cuboctahedron]", "Ni2": "6 Fe at 2.46 to 2.51 Å and 6 Ni at 2.49 to 2.53 Å [cuboctahedron]"}, "lowest_mixture_of_other_formulas": [{"formula": "FeNi", "space_group": "P4/mmm", "share_of_atoms": 0.6, "formation_energy_eV_per_atom": -0.105, "structure_is_from": "the Materials Project"}, {"formula": "FeNi3", "space_group": "Pm-3m", "share_of_atoms": 0.4, "formation_energy_eV_per_atom": -0.13, "structure_is_from": "the Materials Project"}], "energy_above_that_mixture_meV_per_atom": 41}, "measured": ["Measured on Fe0.4Ni0.6 (alloy, Fm-3m): saturation moment per atom 1.5 μB (magnetisation).", "Measured on Fe0.4Ni0.6 (alloy, Fm-3m): saturation moment per atom 1.45 μB."], "structure": {"cell": {"a": 7.859, "b": 3.513, "c": 5.565, "beta": 133.83}, "sites": [["Fe", "4i", 0.4081, 0, 0.2034], ["Ni", "2a", 0, 0, 0], ["Ni", "4i", 0.1996, 0, 0.6023]], "relaxed_in": "r²SCAN", "before_relaxation": {"source": "a calculated one from the Alexandria database", "space_group": "C2/m", "cell": {"a": 7.955, "b": 3.55, "c": 5.621, "beta": 134.89}, "sites": [["Fe", "4i", 0.4061, 0, 0.2017], ["Ni", "2a", 0, 0, 0], ["Ni", "4i", 0.1996, 0, 0.602]]}}, "notes_on_the_results": {"notes": ["The relaxed crystal is itself among the listed phases, one from Alexandria."]}, "run_times": {"relaxation_and_ground_state": ["The learned potential PET-OMat, first guess at the structure, which DFT may not use (5 atoms): 11 s on 4 vCPUs (AMD EPYC).", "r²SCAN single point, 17 runs: from 7 s (5 atoms, 864 k-points, light settings) to 88 s (5 atoms, 1,620 k-points, spin-polarised) on 4 vCPUs, summing to 11 min.", "r²SCAN relaxation, 3 runs (spin-polarised): from 52 s (5 atoms, 768 k-points, 6 steps) to 1.7 min (10 atoms, 384 k-points, 7 steps) on 4 vCPUs (Intel Xeon), summing to 4.0 min.", "r²SCAN relaxation (10 atoms, 420 k-points, spin-polarised, 8 steps): 5 s on one H100 GPU.", "r²SCAN single point (5 atoms, 864 k-points, spin-polarised, light settings): 35 s on 4 vCPUs (AMD EPYC 9R45).", "r²SCAN single point with band energies, 2 runs (5 atoms, 1,620 k-points, bands at 531 k-points, spin-polarised): 68 to 73 s each on 4 vCPUs (Intel Xeon 6975P-C).", "Together these used 73 vCPU-minutes and 5 s of an H100."]}}